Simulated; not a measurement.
{"formula": "LaFeGe2O7", "space_group": "P2_1/c", "property": "dielectric response", "method": {"name": "r²SCAN+U (U = 2.5 eV on Fe) finite displacements for the vibrations and the Born charges, by forces and Berry phases, and HSE06 perturbation theory for the electronic permittivity, at 0 K, in its magnetic order and averaged over that order's domains", "program": "dft", "known_error": "In our tests of this method on magnetic insulators in which HSE06 gave a value, most of them with a U, the electronic permittivity was typically 5% from the measured one (12 crystals, whose mean errors reached 10%), and the static one typically 7% (15, many measured at room temperature, whose mean errors reached 21%)."}, "notes": ["Perturbation theory here doesn't take r²SCAN with spin, so the electronic permittivity is HSE06's, on the same structure.", "The indices and the reflectance, at normal incidence, hold well below the gap and above the vibrations, and the polarisability is by Clausius and Mossotti's relation. A single permittivity is a mean over directions, and the single index and the reflectance follow from the mean electronic permittivity. The principal indices are listed lowest first, and the birefringence is their spread.", "Tensors have x along a and y in the plane of a and b, and a Born tensor is that of the atom at its site's listed position, with a row for each direction of the field. An element's sites are numbered in the structure's order.", "The listed frequencies are harmonic, at Γ and transverse, with each degenerate set given once. Stability away from Γ wasn't calculated.", "The remaining notes are on the crystal's structure and ground state.", "In our tests on oxides, the gap in r²SCAN with a U missed measured ones by 0.5 eV on average, and was about as often too wide as too narrow.", "r²SCAN+U can choose the wrong magnetic order, or give one to a crystal that really has none."], "values": {"static_permittivity": 11.4, "electronic_permittivity": 3.71, "ionic_permittivity": 7.67, "refractive_index": 1.93, "principal_refractive_indices": [1.882, 1.912, 1.985], "birefringence": 0.102, "reflectance_below_the_gap": 0.1, "electronic_polarisability_Å3_per_formula_unit": 16.2, "static_permittivity_tensor": [[10.9, 0, 0.1], [0, 11.8, 0], [0.1, 0, 11.4]], "electronic_permittivity_tensor": [[3.61, 0, -0.05], [0, 3.94, 0], [-0.05, 0, 3.59]], "born_charges_e": [{"site": "La", "mean": 4.2, "tensor": [[4.28, 0.04, -0.13], [-0.03, 4.12, -0.13], [0.06, -0.01, 4.18]]}, {"site": "Fe", "mean": 3.47, "tensor": [[3.07, 0.13, -0.29], [0.15, 4.08, 0.16], [-0.34, 0.08, 3.26]]}, {"site": "Ge1", "mean": 3.55, "tensor": [[3.36, -0.22, -0.1], [-0.1, 3.9, 0.22], [0.04, -0.15, 3.4]]}, {"site": "Ge2", "mean": 3.68, "tensor": [[3.61, -0.01, 0.31], [0.05, 3.92, -0.6], [0.01, 0.03, 3.52]]}, {"site": "O1", "mean": -2.17, "tensor": [[-2.37, -0.37, -0.59], [-0.25, -2.04, -0.2], [-0.49, -0.28, -2.09]]}, {"site": "O2", "mean": -2.15, "tensor": [[-1.76, -0.46, -0.39], [-0.37, -3.12, -0.06], [-0.17, 0.15, -1.57]]}, {"site": "O3", "mean": -2.18, "tensor": [[-1.47, -0.27, 0.72], [-0.27, -2.56, 0.3], [0.74, 0.34, -2.51]]}, {"site": "O4", "mean": -2.16, "tensor": [[-1.63, 0.38, 0.43], [0.31, -2.9, -0.17], [0.45, -0.14, -1.95]]}, {"site": "O5", "mean": -2.07, "tensor": [[-1.37, 0, 0.51], [0.03, -1.95, -0.05], [0.55, 0.03, -2.87]]}, {"site": "O6", "mean": -2.11, "tensor": [[-2.76, 0.22, -0.22], [0.15, -2.21, 0.06], [-0.48, 0.08, -1.36]]}, {"site": "O7", "mean": -2.07, "tensor": [[-2.95, 0.02, -0.24], [0.05, -1.25, 0.02], [-0.36, 0.07, -2.0]]}], "infrared_active_frequencies_cm-1": [75, 85, 105, 108, 116, 123, 123, 127, 148, 152, 156, 164, 166, 174, 177, 177, 202, 206, 226, 226, 233, 233, 255, 256, 261, 274, 276, 277, 295, 300, 302, 319, 336, 339, 355, 361, 378, 380, 403, 414, 428, 445, 447, 469, 472, 476, 495, 555, 557, 689, 695, 704, 723, 729, 739, 782, 783, 810, 810, 826, 832, 857, 863], "permittivity_that_each_adds": [0.01, 0.09, 0.26, 0.01, 0.0, 0.39, 0.0, 0.11, 0.31, 0.01, 0.13, 0.0, 0.02, 0.03, 0.0, 0.26, 0.08, 0.02, 0.55, 0.19, 0.69, 0.27, 0.14, 0.01, 0.66, 0.7, 0.0, 0.18, 0.02, 0.01, 0.03, 0.11, 0.12, 0.08, 0.12, 0.14, 0.08, 0.19, 0.0, 0.01, 0.02, 0.14, 0.01, 0.01, 0.35, 0.02, 0.01, 0.12, 0.01, 0.29, 0.13, 0.22, 0.01, 0.11, 0.01, 0.01, 0.0, 0.0, 0.04, 0.04, 0.05, 0.0, 0.0], "other_optical_frequencies_cm-1": [76, 88, 98, 101, 107, 111, 115, 115, 119, 128, 131, 137, 145, 149, 159, 164, 174, 186, 192, 199, 205, 211, 229, 231, 234, 248, 257, 264, 266, 275, 280, 293, 295, 314, 318, 338, 348, 370, 375, 378, 397, 408, 422, 425, 440, 441, 470, 477, 494, 509, 544, 550, 689, 690, 703, 722, 728, 751, 757, 772, 819, 822, 841, 852, 859, 873], "highest_polar_longitudinal_frequency_cm-1": 879}, "structure": {"cell": {"a": 7.335, "b": 6.677, "c": 13.113, "beta": 117.28}, "sites": [["La", "4e", 0.239, 0.1467, 0.4764], ["Fe", "4e", 0.2135, 0.1041, 0.7325], ["Ge", "4e", 0.214, 0.6569, 0.4588], ["Ge", "4e", 0.2961, 0.5914, 0.7187], ["O", "4e", 0.0086, 0.6701, 0.9206], ["O", "4e", 0.1556, 0.6856, 0.1863], ["O", "4e", 0.2055, 0.0455, 0.873], ["O", "4e", 0.2195, 0.1048, 0.2786], ["O", "4e", 0.2504, 0.5061, 0.5784], ["O", "4e", 0.4094, 0.6788, 0.9837], ["O", "4e", 0.4385, 0.1275, 0.6985]], "relaxed_in": "r²SCAN+U (U = 2.5 eV on Fe)", "starting_structure": "a calculated one from the Materials Project"}, "ground_state": {"method": "r²SCAN+U", "program": "dft", "energy_above_hull_meV_per_atom": 3, "magnetic_order": "antiferromagnetic"}, "notes_on_the_results": {"notes": ["Of the 7.67 that the ions add to the mean permittivity, 0.70 comes from the vibration at 274 cm⁻¹ (kinetic energy 71% O and 17% Fe), 0.69 from that at 233 cm⁻¹ (65% O, 22% Fe and 13% Ge) and 0.66 from that at 261 cm⁻¹ (59% O, 18% La and 16% Ge). The lowest vibration that adds 0.1 or more is at 105 cm⁻¹ (35% Fe, 30% Ge, 18% La and 18% O), and adds 0.26. The polar vibrations' mean frequency, weighted by what each adds and taken over inverse squares, is 219 cm⁻¹. That leaves out those under 105 cm⁻¹, which together add only 0.10.", "The lowest optical vibration's kinetic energy is 66% La, 18% Ge and 14% O, and the highest one's 93% O.", "The structure's symmetry forbids piezoelectricity.", "For comparison, the crystal was relaxed again and calculated wholly in PBEsol, with a U of 3.5 eV on Fe. Its volume there is 0.8% smaller. Its gap on the k-mesh is then 2.29 eV. That gives a mean electronic permittivity of 4.44 and a static one of 12.8, with the lowest vibration at 72 cm⁻¹. That relaxation, and any run in PBEsol with phonons or Berry phases, count in this record's times, but not in its values."]}, "run_times": {"this_property": ["r²SCAN+U finite-difference Γ-point phonons with their ground state (88 atoms, 18 k-points, spin-polarised): 5.3 h on 16 vCPUs (AMD EPYC).", "r²SCAN+U single point with Berry-phase polarisation, 133 runs (88 atoms, 3×3×3 k-mesh, spin-polarised): 90 s to 4.8 min each on 16 vCPUs, summing to 6.4 h.", "HSE06 single point (88 atoms, 4 k-points, spin-polarised): 2.7 min on 16 vCPUs (AMD EPYC).", "HSE06 DFPT permittivity and Born charges with their ground state (88 atoms, 4 k-points, further k-points of its own for the field's response, spin-polarised): 33 min on 32 vCPUs (AMD EPYC).", "PBEsol+U single point, 2 runs (88 atoms, spin-polarised): 27 s (8 k-points) and 74 s (36 k-points) on 16 vCPUs (AMD EPYC).", "PBEsol+U relaxation (88 atoms, 8 k-points, spin-polarised, 6 steps): 70 s on 16 vCPUs (AMD EPYC).", "PBEsol+U single point with band energies, 2 runs (88 atoms, 36 k-points, spin-polarised): 3.8 min (bands at 67 k-points) and 4.0 min (bands at 77 k-points) on 16 vCPUs (AMD EPYC).", "PBEsol+U DFPT Γ-point phonons, permittivity and Born charges with their ground state (88 atoms, 18 k-points, further k-points of its own for the field's response, spin-polarised): 82 min on 16 vCPUs (AMD EPYC).", "Together these used 230 vCPU-hours."]}}